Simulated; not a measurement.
{"formula": "Ba3Pd2Au3", "space_group": "Cmcm", "property": "electric field gradients and quadrupole couplings", "method": {"name": "r²SCAN", "program": "our DFT code", "known_error": "These runs use's own PAW data, which differ from the ground state's."}, "notes": ["The gradients are for atoms at rest. Vzz is the tensor's principal value of largest size. A coupling is the size of eQVzz/h, for the isotope's tabulated quadrupole moment Q (Stone, IAEA, INDC(NDS)-0833, 2021). A site's number counts its element's sites in the structure's order.", "Spin–orbit coupling is left out, which can move the gradients at and beside Au. In our tests it moved some heavy elements' by next to nothing, and Bi's in Bi₂Se₃ by over half."], "caution": "Some of these results are doubtful; see the notes after them.", "values": {"sites": {"Ba1": {"Vzz_1e21_V_per_m2": -6.8, "asymmetry": 0.1, "isotope": "137Ba", "quadrupole_coupling_size_MHz": 38.8, "highest_NQR_line_MHz": 19.4}, "Ba2": {"Vzz_1e21_V_per_m2": -5.68, "asymmetry": 0.77, "isotope": "137Ba", "quadrupole_coupling_size_MHz": 32.4, "highest_NQR_line_MHz": 17.7}, "Pd": {"Vzz_1e21_V_per_m2": 9.1, "asymmetry": 0.36, "isotope": "105Pd", "quadrupole_coupling_size_MHz": 145, "highest_NQR_line_MHz": 42.5}, "Au1": {"Vzz_1e21_V_per_m2": -23.6, "asymmetry": 0.79, "Vzz_axis": "along c", "isotope": "197Au", "quadrupole_coupling_size_MHz": 313, "highest_NQR_line_MHz": 172}, "Au2": {"Vzz_1e21_V_per_m2": 32.4, "asymmetry": 0.12, "Vzz_axis": "at 88° to its shortest bond (to Pd)", "isotope": "197Au", "quadrupole_coupling_size_MHz": 429, "highest_NQR_line_MHz": 215}}}, "structure": {"cell": {"a": 4.603, "b": 11.788, "c": 17.104}, "sites": [["Ba", "4c", 0, 0.0956, 0.25], ["Ba", "8f", 0, 0.3709, 0.0877], ["Pd", "8f", 0, 0.3311, 0.6201], ["Au", "4c", 0, 0.8086, 0.25], ["Au", "8f", 0, 0.0854, 0.056]], "relaxed_in": "r²SCAN", "starting_structure": "a calculated one from the Alexandria database"}, "ground_state": {"method": "r²SCAN", "program": "our DFT code", "energy_above_hull_meV_per_atom": 17, "magnetic_order": "none"}, "notes_on_the_results": {"notes": ["By Löwdin's projections in our DFT code, Au1's d orbitals hold 9.74 electrons, and dxy + dx²−y² − (dxz + dyz)/2 − dz² is +0.01, with z along the axis of Vzz; Au2's d orbitals hold 9.72 electrons, and dxy + dx²−y² − (dxz + dyz)/2 − dz² is −0.01, with z along the axis of Vzz. These counts move charge from anions to cations, so they compare only between sites with like neighbours, and to about 0.03 electron. A positive imbalance makes Vzz more positive, but uneven p orbitals, which aren't counted, often outweigh it.", "The gradient at Pd is what is left of large parts that cancel. In our repeats of gradients over 0.3 × 10²¹ V/m² that passed our other checks, our DFT code's and VASP's sizes differed by over a quarter at 3 of 36 sites of Pd.", "The gradient at Au1 and Au2 is less sure than the known error says. Those of linear gold(I) were 11 to 38% too small, and those of square-planar gold(III) up to 1.9 mm/s off, most of all where the measured one is near zero.", "At Ba1, Ba2 and Pd, a coarser mesh of k-points may change the gradient by up to a quarter, or by 0.04 × 10²¹ V/m² where it is small."]}, "run_times": {"this_property": ["Our DFT code, r²SCAN single point with electric field gradients (16 atoms, 480 k-points): 8.4 min on 4 vCPUs (Intel Xeon).", "Our DFT code, r²SCAN single point with electric field gradients on a coarser k-mesh as a check (16 atoms, 216 k-points): 2.6 min on 4 vCPUs (Intel Xeon).", "Our DFT code, r²SCAN single point (16 atoms, 216 k-points): 34 s on 16 vCPUs (AMD EPYC).", "Together these used 53 vCPU-minutes."]}}